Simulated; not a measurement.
{"formula": "K2Mn3I8", "space_group": "C2/m", "property": "relaxed structure and formation energy", "method": {"name": "r²SCAN+U+rVV10 (U = 1.7 eV on Mn)", "program": "our DFT code", "known_error": "On oxides and halides with a U in our tests, it missed measured formation enthalpies by 0.03 eV per atom and volumes by 2% on average. Its competing phases and elements may have used any of our builds. Put on one zero, their energies agreed within 0.13 meV per atom in nine of ten, but about one magnetic run in fifty ended in another state."}, "notes": ["A learned potential took the relaxation's first steps, and DFT finished it. No distortion of lower symmetry was looked for, except any that an order of spins or orbitals brings, so the crystal may be unstable against one.", "The values with spin–orbit coupling rest on a further run, with no atom moved and the spins started along c. All the others leave it out. In our tests on six compounds, our DFT code and VASP differed by 0.01 eV per atom on average in the coupling's effect on the formation energy.", "The hull is built from a list of measured and predicted phases of these elements, in the same method. Most of those were relaxed by a learned potential and then loosely by DFT, which in a few left the potential's cell as it was.", "The energies of the metals with a U, and of O₂, F₂ and Cl₂, each have a shift that is fitted to measured formation enthalpies.", "A label such as Mn1 counts that element's sites, in the structure's order.", "The formation energy is relative to bcc K, Mn's fitted energy and solid I₂.", "Our list of phases has no other structure of this formula, so none was compared.", "Its gap is called direct or indirect in the zone of the magnetic cell, which is twice as large as the crystal's primitive cell and folds its bands.", "In our tests on five chlorides and bromides, the gap in r²SCAN with a U was up to 1.5 eV too narrow.", "With spin–orbit coupling a gap in r²SCAN+U+rVV10 is usually too narrow, so it needn't be nearer the real one than the gap without.", "r²SCAN+U+rVV10 can choose the wrong magnetic order, or give one to a crystal that really has none."], "caution": "Some of these results are doubtful; see the notes after them.", "structure": {"cell": {"a": 16.816, "b": 8.496, "c": 7.419, "beta": 107.25}, "sites": [["K", "4i", 0.257, 0, 0.8332], ["Mn", "2a", 0, 0, 0], ["Mn", "4h", 0, 0.2596, 0.5], ["I", "4i", 0.1021, 0, 0.3992], ["I", "4i", 0.3905, 0, 0.5602], ["I", "8j", 0.099, 0.2413, 0.8948]], "relaxed_in": "r²SCAN+U+rVV10 (U = 1.7 eV on Mn)", "before_relaxation": {"source": "a calculated one from the Alexandria database", "space_group": "C2/m", "cell": {"a": 17.071, "b": 8.573, "c": 7.534, "beta": 107.05}, "sites": [["K", "4i", 0.2596, 0, 0.8319], ["Mn", "2a", 0, 0, 0], ["Mn", "4h", 0, 0.2579, 0.5], ["I", "4i", 0.0987, 0, 0.3982], ["I", "4i", 0.394, 0, 0.5554], ["I", "8j", 0.0966, 0.2359, 0.8906]]}}, "values": {"formation_energy_eV_per_atom": -1.069, "energy_above_hull_meV_per_atom": 40, "band_gap_eV": 3.29, "gap_is_direct": false, "least_direct_gap_eV": 3.37, "density_g_per_cm3": 4.13, "volume_Å3_per_atom": 38.93, "magnetic_order": "antiferromagnetic", "kind_of_order_is_decided_in_this_method": true, "net_moment_μB_per_formula_unit": 0.0, "formation_energy_with_spin_orbit_eV_per_atom": -1.052, "band_gap_with_spin_orbit_eV": 3.18, "dimensions_of_bonding": 3, "is_polar": false, "nearest_neighbours_Å": {"Mn–I": 2.87, "K–I": 3.44}, "neighbours": {"K": "6 I (3 at 3.44 and 3 at 3.49 Å) [KI₆ trigonal prism]", "Mn1": "6 I (4 at 2.89 and 2 at 2.95 Å) [MnI₆ octahedron, angles 87 to 93°]", "Mn2": "6 I (2 at 2.87, 2 at 2.91 and 2 at 3.02 Å) [MnI₆ octahedron, angles 85 to 95°]", "I1": "3 Mn (1 at 2.95 and 2 at 3.02 Å) and 1 K at 3.49 Å", "I2": "2 Mn at 2.87 Å (91° apart) and 1 K at 3.44 Å", "I3": "2 Mn at 2.89 and 2.91 Å (96° apart) and 2 K at 3.44 and 3.49 Å"}, "lowest_mixture_of_other_formulas": [{"formula": "KMnI3", "space_group": "Pnma", "share_of_atoms": 0.769, "formation_energy_eV_per_atom": -1.186, "structure_is_by_analogy": true}, {"formula": "MnI2", "space_group": "P-3m1", "share_of_atoms": 0.231, "formation_energy_eV_per_atom": -0.848, "structure_is_from": "the Materials Project"}], "energy_above_that_mixture_meV_per_atom": 40}, "notes_on_the_results": {"notes": ["Through its 6 I, each Mn shares edges with 4 Mn. That count leaves out K.", "Occupations of the d shells' natural orbitals, out of 1 for each spin, with U = 1.7 eV on Mn: Mn1, majority 1.00 × 5 and minority 0.12, 0.10, 0.03, 0.02 × 2; Mn2, majority 1.00 × 5 and minority 0.11, 0.10, 0.02 × 3.", "Its band edges weren't searched for again with spin–orbit coupling, so its gap with that may be too wide."]}, "run_times": {"relaxation_and_ground_state": ["The learned potential PET-OMat, first guess at the structure, which DFT may not use (13 atoms): 9 s on 4 vCPUs (AMD EPYC).", "Our DFT code, r²SCAN+U+rVV10 single point, 4 runs (13 atoms, 24 k-points, spin-polarised): from 26 s to 46 s (both of those: light settings) on 4 vCPUs (Intel Xeon), summing to 2.3 min.", "Our DFT code, r²SCAN+U+rVV10 single point, 12 runs (spin-polarised, light settings): from 8 s (26 atoms, 15 k-points) to 48 s (26 atoms, 18 k-points) on 16 vCPUs, summing to 4.4 min.", "Our DFT code, r²SCAN+U+rVV10 relaxation, 5 runs (spin-polarised): from 12 s (13 atoms, 24 k-points, 6 steps) to 2.4 min (26 atoms, 50 k-points, 3 steps) on 16 vCPUs, summing to 4.7 min.", "Our DFT code, r²SCAN+U+rVV10 single point with band energies, 5 runs (26 atoms, spin-polarised): from 38 s (8 k-points, bands at 11 k-points) to 3.6 min (50 k-points, bands at 62 k-points) on 16 vCPUs, summing to 7.8 min.", "Our DFT code, r²SCAN+U+rVV10+SOC single point with band energies (26 atoms, 8 k-points, bands at 11 k-points): 2.8 min on 16 vCPUs (Intel Xeon).", "Together these used 5.4 vCPU-hours."]}}